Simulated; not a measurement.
{"formula": "CrNi2Pt9", "space_group": "P4/mmm", "property": "magnetocrystalline anisotropy and orbital moments", "method": {"name": "r²SCAN with spin–orbit coupling, in the projected form, by second variation, summed by tetrahedra", "program": "dft", "known_error": "On 20 ferromagnetic metals in our tests, given their measured structures and orders, it had the measured easy direction for 16 and the anisotropy constant within a factor of two for 10, but another order can reverse its sign. r²SCAN has no unique form for spins that can tilt. On 60 random magnets with small cells, in the DFT code but with smearing, older PAW data and coarser k-meshes, the spin–orbit part in its multicollinear form, which we trust less, differed from the projected form's by a median of 21%, and had the other sign for 6. In the projected form, second variation came within 10% of self-consistent runs for 56 of the 58 of those that had both."}, "notes": ["In the calculated order, spins are opposed in all of the Ni–Ni pairs at 3.81 Å and in all of the Cr–Cr pairs at 3.87 Å. The real crystal's pattern can be another.", "With so heavy an element, second variation can be a third off a self-consistent result.", "The anisotropy is for 0 K, and includes the dipolar energy. We haven't tested the orbital moments against measurements.", "The remaining notes are on the crystal's structure and ground state.", "r²SCAN puts the magnetic metals Cr, Fe and Co too low in energy beside many of their compounds, so one that has been made can seem unstable, most of all where that element is among its competing phases.", "r²SCAN can give a metal moments that are too large, or that the real one lacks, and can choose the wrong order."], "values": {"anisotropy_constant_MJ_per_m3": -0.33, "anisotropy_energy_meV_per_magnetic_atom": -0.12, "easy_plane_at_right_angles_to": "c", "direction_is_clear_of_the_k_point_error": false, "orbital_moments_μB": {"spins along c": {"Cr": 0.102, "Ni": 0.017}, "spins along [110]": {"Cr": 0.108, "Ni": 0.014}}}, "structure": {"cell": {"a": 3.87, "c": 11.584}, "sites": [["Cr", "1a", 0, 0, 0], ["Ni", "2g", 0, 0, 0.3356], ["Pt", "1c", 0.5, 0.5, 0], ["Pt", "2e", 0, 0.5, 0.5], ["Pt", "2h", 0.5, 0.5, 0.3347], ["Pt", "4i", 0, 0.5, 0.169]], "relaxed_in": "r²SCAN", "starting_structure": "a calculated one from the Alexandria database"}, "ground_state": {"method": "r²SCAN", "program": "dft", "energy_above_hull_meV_per_atom": 11, "magnetic_order": "antiferromagnetic"}, "notes_on_the_results": {"notes": ["Spin–orbit coupling is added to the collinear state by second variation. In r²SCAN the spin moments within atomic spheres are Cr ±3.15, Ni ±1.07 μB. The magnetic atoms are taken to be those of Cr and Ni.", "The spins come out lying in the plane at right angles to c. Along c they cost 0.119 meV per magnetic atom more, so K = −0.331 MJ/m³, to within about 0.190 from the k-points and how they are summed. K is too near its error, so which direction is easier isn't settled.", "In meV per magnetic atom, the energy along [110] less that along c is made of −0.108 from spin–orbit coupling in second variation with smearing, −0.021 from removing the smearing and +0.010 from the dipolar fields between the atoms (without a sample's shape). Half the change in each element's spin–orbit energy is Cr −0.030, Ni −0.039, Pt +0.006. That splits what two elements cause together equally between them, and would add up to the first part if second order were exact. Here the shares add up to −0.064, which is far from it, so they are at best a rough guide to which element causes the anisotropy.", "Orbital moments are means over a site's atoms, projected on orthogonalised (Löwdin) atomic orbitals, in second variation, and positive where parallel to the atom's spin.", "The dipolar part is summed over the spin density of the run without spin–orbit coupling. It leaves out each atom's field on itself, taking an atom to be all the points that lie nearest to it.", "In its projected form, r²SCAN sees the spin density only along the direction that is being tested, so a tilt of the spins away from that direction has no exchange field.", "By the DFT code's own check, second variation's spin–orbit part may be off even in sign, through terms of higher order in the coupling or too coarse a k-mesh.", "By the DFT code's own check, the state without spin–orbit coupling may be unstable. No lower one was sought, and it could have another anisotropy.", "The finest k-mesh has 3,969 points. The directions' energies are summed on it by tetrahedra, which have no smearing but converge more slowly with the k-mesh. The density, the spin and orbital moments and the elements' shares have a Gaussian smearing of 0.1 eV. The PAW data and the cutoff, of 627 eV, are the defaults of the DFT code."]}, "run_times": {"this_property": ["r²SCAN single point (24 atoms, 147 k-points, spin-polarised): 50 s on 8 vCPUs (Intel Xeon).", "NumPy and SciPy, dipolar sum over the spin density: 16 s on 8 vCPUs (Intel Xeon).", "r²SCAN single point with force-theorem magnetic anisotropy, continued from the converged state, 2 runs (24 atoms, 147 k-points, spin-polarised): 7.0 min (1,176-point k-mesh for the non-self-consistent bands) and 19 min (3,969-point k-mesh for the non-self-consistent bands) on 8 vCPUs (Intel Xeon).", "Together these used 3.6 vCPU-hours."]}}